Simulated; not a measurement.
{"formula": "BaIrCuAl5", "space_group": "Imm2", "property": "phonon-limited electrical resistivity", "method": {"name": "Harmonic phonons and their coupling to the electrons by linear response in PBEsol, with spin–orbit coupling, and then the Boltzmann equation, whose result our own script scales to the converged plasma energy", "program": "dft", "known_error": "In our tests on 16 heavy metals it gave 0.6 to 1.3 times the measured resistivities, and typically 0.85 times."}, "notes": ["The mesh of phonons stands for a supercell 12 Å wide. The electrons' smearing of 0.4 eV, with which the phonons were calculated, can hide a weak charge-density wave. For the sums over the Fermi surface, the phonons and their coupling were interpolated onto a much denser mesh.", "The resistivity that is given without an axis is the inverse of the conductivity's mean over directions, the mean free path is a mean too, and the plasma energy a root mean square.", "In our tests on 19 superconductors, which were without spin–orbit coupling, λ in PBEsol missed the value inferred from experiment by a factor of 1.4 on average.", "It's in PBEsol since we don't run r²SCAN's linear response with spin–orbit coupling."], "caution": "Some of these results are doubtful; see the notes after them.", "values": {"resistivity_300K_microohm_cm": 19, "resistivity_by_axis_300K_microohm_cm": {"a": 12, "b": 29, "c": 24}, "resistivity_rise_300K_percent_per_K": 0.37, "resistivity_77K_microohm_cm": 2.8, "resistivity_of_8nm_wire_along_best_of_three_axes_300K_microohm_cm": 26, "current_weighted_mean_free_path_300K_nm": 11, "drude_lifetime_300K_fs": 15, "electronic_thermal_conductivity_by_wiedemann_franz_300K_W_per_m_K": 39, "plasma_energy_eV": 4.2, "plasma_energy_by_axis_eV": {"a": 5.2, "b": 3.4, "c": 3.9}, "root_mean_square_fermi_speed_1e6_m_per_s": 0.66, "states_of_both_spins_at_fermi_level_per_eV_per_atom": 0.3, "electron_phonon_coupling_lambda": 0.3, "transport_electron_phonon_coupling": 0.29, "phonon_energy_below_which_half_of_the_transport_coupling_lies_meV": 18, "phonon_energy_below_which_half_of_the_resistivity_at_77K_lies_meV": 13}, "structure": {"cell": {"a": 4.126, "b": 7.247, "c": 10.328}, "sites": [["Ba", "2a", 0, 0, 0], ["Ir", "2b", 0, 0.5, 0.2216], ["Cu", "2b", 0, 0.5, 0.7632], ["Al", "2b", 0, 0.5, 0.9904], ["Al", "4d", 0, 0.1862, 0.6634], ["Al", "4d", 0, 0.1885, 0.3333]], "relaxed_in": "r²SCAN", "starting_structure": "a calculated one from the Open Quantum Materials Database"}, "ground_state": {"method": "r²SCAN", "program": "dft", "energy_above_hull_meV_per_atom": 15, "magnetic_order": "none"}, "notes_on_the_results": {"notes": ["The values aren't for the structure given, but for the one to which it relaxes again in PBEsol without spin–orbit coupling, where its volume is 2.2% smaller.", "In μΩ cm, the resistivity is 1207 times the transport coupling, λ_tr, over the square of the plasma energy in eV, times 0.94 for how fully 300 K excites the phonons, and times 1.01 for the rest: the current favours the states that scatter least, and the bands change within kT of the Fermi level. The rise with temperature and the value at 77 K are by Ziman's formula, which at 77 K lay 10 to 80% above the full Boltzmann equation in our tests.", "The wire is a square one along a, the best of three directions at right angles, whose walls scatter every electron diffusely. Wires in other directions may differ: in our two tests on cubic metals, they gave up to 7% more in NiAl, and about twice as much in ReO₃.", "The mean free path isn't scaled to the converged plasma energy, and its convergence with the mesh for the Fermi surface wasn't checked. With an eighth of the points on the mesh for the Fermi surface, the resistivity comes out within 1%, and the wire's differs by under 1%. The full mesh's density of states is within 3% of the converged one. The phonons' own mesh wasn't refined. At q = (0.5, 0, 0.5) and q = (0.5, 0.5, 0) in the reciprocal axes of the cell that is given, where a distortion would double the primitive cell, the phonons are merely interpolated, so an instability there could be missed."]}, "run_times": {"this_property": ["PBEsol single point, 2 runs (8 atoms): 6 s (72 k-points) and 26 s (576 k-points) on 4 vCPUs (Intel Xeon).", "PBEsol relaxation (8 atoms, 288 k-points, 6 steps): 28 s on 4 vCPUs (Intel Xeon).", "PBEsol+SOC DFPT electron–phonon coupling with its ground state, Boltzmann resistivity and Eliashberg equations (8 atoms, 324 k-points, 12-point q-mesh, 6,144-point fine k- and q-mesh): 33 min on 60 vCPUs (Intel Xeon).", "Together these used 33 vCPU-hours."]}}